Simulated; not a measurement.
{"formula": "Sr3SbO6", "space_group": "R-3", "property": "relaxed structure and formation energy", "method": {"name": "r²SCAN", "program": "dft", "known_error": "On oxides and halides in our tests, it missed measured formation enthalpies by 0.07 eV per atom and volumes by 1% on average. Its competing phases and elements may have used any of our builds. Put on one zero, their energies agreed within 0.13 meV per atom in nine of ten, but about one magnetic run in fifty ended in another state."}, "notes": ["A learned potential took the relaxation's first steps, and DFT finished it. No distortion of lower symmetry was looked for, except any that an order of spins or orbitals brings, so the crystal may be unstable against one.", "The values with spin–orbit coupling rest on a further run, with no atom moved and the spins started along c. All the others leave it out.", "The hull is built from a list of measured and predicted phases of these elements, in the same method. Most of those were relaxed by a learned potential and then loosely by DFT, which in a few left the potential's cell as it was.", "The states at the Fermi level are averaged over about 0.1 eV.", "A label such as Sr1 counts that element's sites, in the structure's order.", "The formation energy is relative to fcc Sr (ferromagnetic in r²SCAN, unlike the real metal; the moments lower that metal by about 8 meV per Sr atom), rhombohedral Sb and O₂ molecules.", "r²SCAN can give a metal moments that are too large, or that the real one lacks, and can choose the wrong order."], "caution": "Some of these results are doubtful; see the notes after them.", "values": {"formation_energy_eV_per_atom": -2.445, "energy_above_hull_meV_per_atom": 82, "cohesive_energy_eV_per_atom": 4.94, "band_gap_eV": 0.0, "states_at_fermi_level_per_eV_per_atom": 0.52, "unenhanced_sommerfeld_coefficient_mJ_per_K2_per_mol_of_atoms": 1.23, "density_g_per_cm3": 5.16, "volume_Å3_per_atom": 15.46, "magnetic_order": "ferromagnetic", "kind_of_order_is_decided_in_this_method": false, "net_moment_μB_per_formula_unit": 1.0, "formation_energy_with_spin_orbit_eV_per_atom": -2.441, "band_gap_with_spin_orbit_eV": 0.0, "states_at_fermi_level_with_spin_orbit_per_eV_per_atom": 0.51, "dimensions_of_bonding": 3, "is_polar": false, "nearest_neighbours_Å": {"Sb–O": 1.98, "Sr–O": 2.44}, "neighbours": {"Sr1": "6 O at 2.44 Å [SrO₆ octahedron, angles 83 to 97°]", "Sr2": "9 O (3 at 2.50, 3 at 2.73 and 3 at 3.33 Å) [3 more O at 3.65 Å]", "Sb": "6 O at 1.98 Å [SbO₆ octahedron]", "O": "1 Sb at 1.98 Å and 4 Sr (3 at 2.44 to 2.73 and 1 at 3.33 Å)"}, "shortest_distances_of_other_pairs_Å": {"Sr–Sb": 3.37, "Sr–Sr": 3.66}, "lowest_mixture_of_other_formulas": [{"formula": "Sr6Sb2O11", "space_group": "P1", "share_of_atoms": 0.713, "formation_energy_eV_per_atom": -2.655, "structure_is_by_analogy": true}, {"formula": "SrO2", "space_group": "C2/c", "share_of_atoms": 0.15, "formation_energy_eV_per_atom": -2.097, "structure_is_from": "OQMD"}, {"formula": "Sr2Sb2O7", "space_group": "Imma", "share_of_atoms": 0.138, "formation_energy_eV_per_atom": -2.335, "structure_is_from": "the Materials Project"}], "energy_above_that_mixture_meV_per_atom": 82}, "structure": {"cell": {"a": 6.107, "c": 14.36}, "sites": [["Sr", "3a", 0, 0, 0], ["Sr", "6c", 0, 0, 0.2654], ["Sb", "3b", 0, 0, 0.5], ["O", "18f", 0.0474, 0.284, 0.5808]], "relaxed_in": "r²SCAN", "before_relaxation": {"source": "a calculated one from the Alexandria database", "space_group": "R-3", "cell": {"a": 6.163, "c": 14.592}, "sites": [["Sr", "3a", 0, 0, 0], ["Sr", "6c", 0, 0, 0.267], ["Sb", "3b", 0, 0, 0.5], ["O", "18f", 0.0451, 0.2839, 0.581]]}}, "notes_on_the_results": {"notes": ["Through its 6 O, Sr1 shares faces with 2 Sr, edges with 6 Sr, and corners with 6 Sb. Through its 9 O, Sr2 shares faces with 1 Sr and 1 Sb, edges with 9 Sr and 3 Sb, and corners with 6 Sr. Through its 6 O, Sb shares faces with 2 Sr, edges with 6 Sr, and corners with 6 Sr.", "The SrO₂ in the mixture lies 9 meV per atom below a measured form, which is in space group I4/mmm (COD 1010114).", "Another structure of this formula, one from OQMD in space group R-3 too, lies 2 meV per atom above the crystal, which counts as a tie, and its volume is about 7% larger.", "The magnetic order is undecided, since a rougher run with opposed spins, which are slight within the atomic spheres, ended near or below parallel spins and wasn't followed up.", "The crystal's carriers and moments are those of holes in its anions' p bands. A functional without exact exchange spreads such holes too far, and so can a hybrid on the same symmetric structure. A real crystal would probably trap them, on single anions or in bonds between two, and not be a magnetic metal."]}, "run_times": {"relaxation_and_ground_state": ["The learned potential PET-MAD, first guess at the structure, which DFT may not use (10 atoms): 12 s on 4 vCPUs (Intel Xeon).", "r²SCAN single point, 4 runs (10 atoms): from 13 s (4×4×4 k-mesh, spin-polarised) to 36 s (6×6×6 k-mesh, spin-polarised, light settings) on 4 vCPUs (Intel Xeon), summing to 83 s.", "r²SCAN single point, 11 runs: from 6 s (20 atoms, 108 k-points, spin-polarised, light settings) to 36 s (10 atoms, 6×6×6 k-mesh, spin-polarised, light settings) on 16 vCPUs, summing to 3.8 min.", "r²SCAN relaxation (10 atoms, 7×7×7 k-mesh, spin-polarised, 6 steps): 8 s on 16 vCPUs (AMD EPYC).", "r²SCAN single point with band energies, 3 runs (10 atoms, 640 k-points, spin-polarised): from 21 s (bands at 15 k-points) to 30 s (bands at 246 k-points) on 16 vCPUs (Intel Xeon), summing to 74 s.", "r²SCAN single point with density of states (10 atoms, 5×5×5 k-mesh, 10×10×10 k-mesh for the density of states, spin-polarised): 19 s on 16 vCPUs (Intel Xeon).", "r²SCAN+SOC single point with density of states (10 atoms, 5×5×5 k-mesh, 10×10×10 k-mesh for the density of states): 71 s on 16 vCPUs (Intel Xeon).", "Together these used 1.9 vCPU-hours."]}}